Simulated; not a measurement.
{"material": "amorphous SiO₂/largely crystalline HfO₂ with an oxide layer of 75% Ti and 25% W", "family": "dipole layers between amorphous silica and largely crystalline hafnia", "design": {"dopant": "W", "codopant": "Ti", "share": 75}, "added_cations_1e14_per_cm2": {"Ti": 5.44, "W": 1.81}, "method": "Learned potentials made this structure. NEP89 quenched the two films, and PET-MAD relaxed them, and then, with every mass set to 25 u, melted the middle of the stack at 5000 K, held it at 3200 K for 4.5 ps, cooled it to 1400 K in 9 ps and then to 100 K, and relaxed it. r²SCAN at 500 eV (PAW, Γ point, dipole correction) then relaxed it for up to 12 steps, towards 0.12 eV/Å. Atoms tagged 0 stayed where the potentials put them, and those tagged 2 moved as one body. The undoped stacks' and crystalline oxides' values were calculated beforehand in the DFT code, with the same PAW files. A threshold shift is the vacuum step of a blank, which is the same stack with a layer of HfO₂, less this stack's.", "check_against_measurements": "This method missed its check: for six elements, differences between mean shifts were 0.32 V off, where 0.25 was allowed and predicting no change gives 0.44. That supports a large change's direction, and not its size. The other quantities are unchecked. Measured with Ti alone, in other stacks: about +0.25 V for 1 nm of its oxide (Maeng et al., Applied Physics Letters 96, 082905, 2010). No measured shift was compared for W.", "limits": "There is no silicon channel, gate metal or fixed charge, and the layer was put at the interface by hand. The potentials have no explicit long-range electrostatics. PET-MAD's energies favour large dipoles more than r²SCAN's do, so it probably exaggerates differences between layers. The slab's free faces can set its gap. The melt's height is fixed by an assumed volume for each oxide, which the added thickness mostly repeats.", "note": "This is one small glass. Its step scatters from glass to glass by 0.6 to 1.2 V, depending on the layer, so only the mean of many is a prediction. A state's shares are as the DFT code divides it among the atoms, and another division would give other shares.", "zero_of_the_shifts": "The blank only adds HfO₂ to HfO₂, which should shift nothing, yet its vacuum step lies 0.26 ± 0.05 V from that of the stack with no layer, for an unknown cause. So the zero of these shifts is unsure by about that much, and those from the blank were mostly more negative than the measured ones. This layer's mean shift is negative from the blank and positive from the stack with no layer, so the calculation doesn't show which way it moves a threshold.", "threshold_shift_of_all_cells_V": {"mean": -0.244, "standard_error": 0.078, "cells": 125, "mean_from_the_stack_with_no_layer": 0.011}, "r2SCAN": {"vacuum_step_hafnia_less_silica_eV": -1.577, "slab_gap_eV": 2.789, "highest_filled_state_shares": {"O": 0.95, "Si": 0.0, "Hf": 0.03, "Ti": 0.0, "W": 0.01}, "lowest_empty_state_shares": {"O": 0.22, "Si": 0.0, "Hf": 0.05, "Ti": 0.66, "W": 0.07}, "threshold_shift_V": 0.561, "largest_force_left_eV_per_angstrom": 0.104, "dopants": {"Ti": {"effective_coordination_number": 4.43, "oxygen_bond_angstrom": 1.873, "share_of_its_oxygens_on_Si": 0.31, "share_of_its_oxygens_on_Hf": 0.62}, "W": {"effective_coordination_number": 5.13, "oxygen_bond_angstrom": 1.882, "share_of_its_oxygens_on_Si": 0.0, "share_of_its_oxygens_on_Hf": 0.82}}, "Si_O_Si_bridges": 42, "oxygens_on_one_Si": 12, "O_O_bonds": 0}, "structure_from_the_learned_potentials": {"cell_angstrom": [10.5, 10.5, 30.0], "elements": "O Si O O O Si Si Si Si O O Si O O O O Si O O O O O O Si O Si O O O O O Si O O O O Si O O Si O O Si O Si Si O O O Si Si Si Si O Si Si O Si O O O Si Si O O O O O O O O O O Hf O O O Hf Hf Hf O O O Hf O O O O Hf Hf Hf Hf O Hf Hf O O O O O Hf Hf O O O Hf Hf Hf O O O O O O O Hf O O O O O O O Hf O O Hf Hf Hf O O Hf O O O O Hf O O O O O O Hf O Ti O O Ti O O O W O O O O O Ti Ti O O O O Ti O O W Ti O", "tags": "10011101111111000001100011010111011110101011100001010001110100000111000122221112212121111111212211222121222122221112111221121212211122112211221211111111111111111111111111", "positions_angstrom": [[5.504, 0.106, 12.599], [4.524, 10.298, 6.149], [1.972, 4.996, 6.695], [3.168, 0.129, 9.985], [2.313, 5.11, 11.128], [5.903, 3.839, 11.961], [3.104, 3.962, 7.266], [9.588, 5.895, 12.189], [5.168, 9.249, 11.765], [0.382, 8.569, 10.821], [9.069, 2.011, 17.364], [10.132, 10.008, 11.175], [2.401, 1.287, 12.468], [7.176, 3.637, 10.963], [4.598, 0.019, 7.787], [3.506, 0.895, 5.486], [0.924, 6.164, 7.161], [7.426, 4.479, 6.543], [9.435, 8.549, 8.859], [9.162, 4.419, 12.725], [6.082, 7.988, 12.186], [1.912, 10.171, 7.091], [0.801, 6.593, 8.73], [9.848, 1.529, 6.494], [0.567, 6.062, 12.853], [6.837, 6.59, 11.928], [3.828, 8.836, 5.925], [4.087, 1.711, 14.494], [4.62, 3.964, 6.599], [6.041, 5.335, 12.61], [4.546, 3.776, 11.073], [10.342, 7.475, 9.718], [3.237, 8.404, 8.444], [6.506, 0.882, 14.95], [3.617, 8.927, 12.121], [2.992, 6.48, 13.352], [2.22, 1.131, 10.844], [7.57, 10.186, 7.743], [8.302, 6.814, 12.586], [2.565, 8.672, 6.97], [9.643, 9.894, 12.722], [9.697, 3.078, 6.9], [5.505, 1.286, 13.741], [2.146, 9.389, 17.199], [10.164, 9.287, 14.149], [2.15, 1.126, 6.369], [9.974, 0.565, 7.807], [9.91, 5.659, 6.777], [6.497, 2.114, 7.13], [3.163, 4.022, 10.271], [7.138, 0.727, 6.559], [9.732, 6.966, 15.971], [8.919, 4.444, 7.248], [8.658, 4.427, 8.867], [4.135, 9.626, 9.072], [7.295, 4.665, 9.726], [5.312, 9.289, 10.126], [2.037, 5.35, 12.713], [6.092, 4.233, 8.745], [0.686, 0.652, 10.776], [2.488, 2.455, 7.265], [8.942, 10.105, 8.625], [6.124, 3.7, 7.201], [1.508, 7.546, 6.487], [8.492, 1.073, 5.714], [7.006, 6.163, 10.336], [8.859, 10.46, 10.224], [9.739, 6.252, 10.608], [3.309, 4.565, 8.731], [6.03, 0.002, 5.613], [0.724, 1.404, 5.637], [2.364, 2.615, 10.208], [3.722, 2.728, 22.696], [5.472, 3.845, 22.977], [0.225, 5.255, 22.495], [5.465, 5.216, 24.446], [4.716, 6.032, 18.624], [7.26, 0.178, 20.324], [7.101, 5.219, 20.443], [7.225, 1.262, 24.087], [7.223, 0.005, 22.505], [3.663, 1.405, 18.672], [1.971, 10.465, 24.459], [3.778, 1.814, 16.531], [7.219, 7.979, 22.688], [6.908, 1.37, 18.626], [1.88, 9.371, 20.684], [7.282, 9.267, 18.866], [1.524, 7.687, 18.491], [3.635, 0.05, 20.308], [0.4, 5.322, 20.335], [2.024, 2.78, 19.187], [3.71, 5.256, 22.495], [0.632, 0.164, 16.879], [8.976, 3.843, 22.98], [8.969, 5.218, 24.447], [1.92, 1.238, 15.742], [5.495, 3.974, 20.839], [8.977, 10.466, 24.457], [5.472, 10.466, 24.46], [5.47, 9.096, 22.987], [3.727, 5.489, 20.448], [3.719, 0.004, 22.503], [10.212, 6.953, 19.404], [0.224, 2.728, 22.698], [3.716, 6.507, 24.081], [1.973, 3.846, 22.984], [0.265, 0.086, 20.316], [0.224, 0.006, 22.499], [0.218, 7.98, 22.691], [5.476, 2.408, 24.506], [1.965, 7.659, 24.51], [2.124, 6.708, 20.454], [7.556, 6.86, 19.451], [9.019, 1.456, 20.286], [3.724, 1.259, 24.087], [8.979, 4.475, 20.85], [5.414, 6.606, 20.871], [7.914, 3.263, 15.214], [1.975, 2.408, 24.514], [5.47, 7.656, 24.509], [0.092, 3.675, 19.096], [3.871, 8.894, 18.924], [7.217, 6.509, 24.076], [2.034, 1.381, 20.677], [7.215, 5.254, 22.491], [5.707, 7.911, 19.324], [8.97, 9.096, 22.983], [0.224, 1.257, 24.087], [4.622, 10.489, 16.764], [3.062, 7.079, 17.114], [7.207, 1.937, 16.47], [7.226, 2.729, 22.693], [8.966, 7.658, 24.508], [3.945, 8.618, 14.977], [2.035, 4.088, 20.853], [1.968, 9.096, 22.984], [3.718, 7.979, 22.696], [5.527, 9.369, 20.823], [9.652, 5.406, 15.513], [1.969, 5.216, 24.457], [8.974, 2.409, 24.514], [0.776, 1.226, 18.569], [0.218, 6.51, 24.08], [9.895, 10.303, 15.38], [2.835, 8.244, 13.573], [8.994, 9.429, 20.826], [3.884, 3.882, 19.048], [8.81, 8.114, 18.724], [5.401, 1.362, 20.564], [2.581, 3.39, 17.11], [0.204, 2.605, 14.243], [3.476, 5.164, 17.429], [7.267, 3.771, 18.986], [5.48, 2.779, 17.1], [9.549, 7.871, 14.625], [8.595, 7.496, 17.057], [10.387, 9.355, 18.545], [8.935, 2.78, 18.993], [1.958, 2.227, 13.964], [2.304, 3.964, 13.515], [4.177, 5.081, 15.876], [1.843, 5.478, 18.444], [5.962, 2.657, 13.024], [9.395, 3.906, 14.476], [1.27, 9.045, 13.937], [5.579, 8.002, 17.194], [4.046, 8.786, 16.792], [5.532, 2.626, 19.239], [0.574, 7.294, 16.769]]}, "structure_after_r2SCAN": {"cell_angstrom": [10.5, 10.5, 30.0], "elements": "O Si O O O Si Si Si Si O O Si O O O O Si O O O O O O Si O Si O O O O O Si O O O O Si O O Si O O Si O Si Si O O O Si Si Si Si O Si Si O Si O O O Si Si O O O O O O O O O O Hf O O O Hf Hf Hf O O O Hf O O O O Hf Hf Hf Hf O Hf Hf O O O O O Hf Hf O O O Hf Hf Hf O O O O O O O Hf O O O O O O O Hf O O Hf Hf Hf O O Hf O O O O Hf O O O O O O Hf O Ti O O Ti O O O W O O O O O Ti Ti O O O O Ti O O W Ti O", "tags": "10011101111111000001100011010111011110101011100001010001110100000111000122221112212121111111212211222121222122221112111221121212211122112211221211111111111111111111111111", "positions_angstrom": [[5.7, 0.034, 12.435], [4.524, 10.298, 6.149], [1.972, 4.996, 6.695], [3.205, 0.132, 9.982], [2.519, 5.13, 11.159], [5.975, 3.76, 11.909], [3.104, 3.962, 7.266], [9.675, 5.793, 12.157], [5.289, 9.166, 11.681], [0.437, 8.593, 10.785], [9.635, 1.746, 17.178], [10.191, 10.024, 11.165], [2.61, 1.26, 12.433], [7.259, 3.631, 10.926], [4.598, 0.019, 7.787], [3.506, 0.895, 5.486], [0.924, 6.164, 7.161], [7.426, 4.479, 6.543], [9.435, 8.549, 8.859], [9.381, 4.258, 12.621], [6.203, 7.929, 12.15], [1.912, 10.171, 7.091], [0.801, 6.593, 8.73], [9.848, 1.529, 6.494], [0.669, 6.004, 12.772], [6.887, 6.494, 11.934], [3.828, 8.836, 5.925], [4.432, 1.545, 14.385], [4.62, 3.964, 6.599], [6.014, 5.262, 12.556], [4.621, 3.607, 11.027], [10.361, 7.493, 9.713], [3.237, 8.404, 8.444], [6.923, 0.734, 14.706], [3.738, 8.854, 12.057], [3.049, 6.476, 13.434], [2.281, 1.145, 10.837], [7.57, 10.186, 7.743], [8.338, 6.586, 12.651], [2.565, 8.672, 6.97], [9.747, 9.875, 12.723], [9.697, 3.078, 6.9], [5.827, 1.166, 13.596], [2.633, 9.272, 17.033], [10.353, 9.264, 14.104], [2.15, 1.126, 6.369], [9.974, 0.565, 7.807], [9.91, 5.659, 6.777], [6.497, 2.114, 7.13], [3.241, 3.991, 10.262], [7.138, 0.727, 6.559], [10.155, 6.835, 15.773], [8.919, 4.444, 7.248], [8.658, 4.427, 8.867], [4.135, 9.626, 9.072], [7.306, 4.666, 9.702], [5.356, 9.223, 10.048], [2.157, 5.333, 12.724], [6.092, 4.233, 8.745], [0.746, 0.681, 10.831], [2.488, 2.455, 7.265], [8.942, 10.105, 8.625], [6.124, 3.7, 7.201], [1.508, 7.546, 6.487], [8.492, 1.073, 5.714], [7.041, 6.151, 10.328], [8.907, 10.471, 10.228], [9.755, 6.284, 10.613], [3.309, 4.565, 8.731], [6.03, 0.002, 5.613], [0.724, 1.404, 5.637], [2.368, 2.63, 10.207], [4.308, 2.565, 22.492], [6.058, 3.682, 22.774], [0.811, 5.092, 22.292], [6.051, 5.053, 24.242], [5.222, 5.91, 18.413], [7.812, -0.004, 20.134], [7.683, 5.04, 20.237], [7.811, 1.099, 23.883], [7.809, -0.158, 22.301], [4.188, 1.253, 18.501], [2.557, 10.303, 24.255], [4.253, 1.688, 16.381], [7.805, 7.816, 22.484], [7.454, 1.17, 18.434], [2.452, 9.21, 20.497], [7.824, 9.102, 18.67], [2.01, 7.512, 18.23], [4.194, -0.1, 20.12], [0.967, 5.161, 20.113], [2.57, 2.603, 19.025], [4.296, 5.093, 22.292], [1.026, 0.036, 16.732], [9.562, 3.681, 22.776], [9.555, 5.055, 24.244], [2.287, 1.167, 15.663], [6.069, 3.807, 20.619], [9.563, 10.303, 24.253], [6.058, 10.304, 24.256], [6.056, 8.934, 22.784], [4.303, 5.342, 20.254], [4.305, -0.159, 22.3], [10.741, 6.78, 19.2], [0.81, 2.566, 22.494], [4.302, 6.344, 23.877], [2.559, 3.683, 22.78], [0.83, -0.104, 20.14], [0.81, -0.157, 22.296], [0.804, 7.817, 22.487], [6.062, 2.246, 24.303], [2.551, 7.496, 24.307], [2.7, 6.549, 20.195], [8.083, 6.678, 19.236], [9.567, 1.269, 20.097], [4.31, 1.096, 23.883], [9.559, 4.329, 20.657], [5.988, 6.442, 20.662], [8.271, 3.128, 15.182], [2.561, 2.245, 24.31], [6.056, 7.493, 24.305], [0.645, 3.483, 18.914], [4.433, 8.774, 18.72], [7.803, 6.346, 23.872], [2.602, 1.225, 20.524], [7.801, 5.092, 22.288], [6.248, 7.743, 19.102], [9.556, 8.934, 22.78], [0.81, 1.094, 23.884], [5.155, 10.372, 16.577], [3.565, 6.928, 16.875], [7.72, 1.624, 16.286], [7.812, 2.567, 22.489], [9.552, 7.496, 24.304], [4.291, 8.594, 14.809], [2.609, 3.937, 20.647], [2.554, 8.934, 22.78], [4.304, 7.816, 22.493], [6.101, 9.196, 20.622], [10.06, 5.276, 15.328], [2.555, 5.054, 24.254], [9.56, 2.246, 24.31], [1.319, 1.04, 18.432], [0.804, 6.348, 23.877], [10.056, 10.194, 15.403], [3.003, 8.254, 13.564], [9.554, 9.242, 20.629], [4.42, 3.755, 18.82], [9.34, 7.943, 18.554], [5.957, 1.202, 20.36], [3.07, 3.272, 16.934], [0.418, 2.367, 14.161], [3.971, 5.039, 17.226], [7.853, 3.57, 18.793], [6.017, 2.534, 16.93], [9.864, 7.768, 14.466], [9.065, 7.325, 16.902], [10.907, 9.18, 18.364], [9.51, 2.568, 18.786], [2.189, 2.159, 13.942], [2.411, 3.945, 13.533], [4.763, 4.866, 15.722], [2.274, 5.337, 18.174], [6.202, 2.583, 12.948], [9.702, 3.755, 14.352], [1.486, 9.181, 13.945], [6.072, 7.884, 16.965], [4.532, 8.694, 16.626], [6.099, 2.456, 19.018], [1.044, 7.184, 16.491]]}, "run_times": ["melt and quench of 2 cells with the learned potential PET-MAD, 64 runs (170 atoms): 3,708 to 6,446 s each on 4 vCPUs (AMD EPYC).", "r²SCAN relaxation, 128 runs (170 atoms): 111 to 1,023 s each on 16 vCPUs (AMD EPYC, Intel Xeon).", "HSE06 single point, 4 runs (170 atoms): 633 to 946 s each on 16 vCPUs (AMD EPYC, Intel Xeon)."]}